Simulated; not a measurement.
{"formula": "Mg3CdTe4", "space_group": "P-4m2", "property": "doping limits", "method": {"name": "r²SCAN+rVV10 supercells of the charged native defects, at one k-point, corrected for their size, and set against HSE06's band edges", "program": "VASP 6.6.1, with our DFT code for the band edges and the permittivity, and pydefect 0.10.1 for the correction", "known_error": "Where two crystals' limits differed by 0.75 eV or more, the one with the lower value had reached the higher measured carrier density in 26 of 26 p-type pairs, mostly against three oxides, and 36 of 47 n-type ones, and in wide gaps the limits can be too hopeful by 0.7 eV or more."}, "notes": ["The limits are from vacancies of Mg, Cd and Te; interstitial Mg, Cd and Te; the antisites Te on Mg, Te on Cd, Mg on Te and Cd on Te. Net charges are in brackets, with any spin. With its electrons paired, each is taken at its usual charges, or, if it has none, at growing charges of both signs, up to one that is too great for it, and beyond 4 only as far as its ions' full charges lead. Unpaired electrons are tried where one of those states has a level for them. A listed state needn't be the defect's stable one anywhere in the gap, and at a high charge may include carriers that the host traps beside it. The supercell has 48 atoms, and its images lie 10.2 Å apart. There, at one mean-value k-point, away from Γ, VASP relaxed 74 defect structures with PBEsol, and then, with r²SCAN+rVV10, each defect's best at each charge that it held. A relaxation stops, often at its first step in the second functional, once it is predicted to gain under 4 meV more in the first or 8 meV in the second, and that gain is counted. One that runs out of steps may have up to 50 meV left. The size correction (after Kumagai and Oba) uses a static permittivity of 7.8 to 7.9 by axis.", "A limit is the Fermi level at which the first of these native defects costs nothing, and says nothing of whether a dopant dissolves or is shallow.", "The remaining notes are on the crystal's structure and ground state.", "The gap in r²SCAN+rVV10 is typically 20 to 30% too narrow, by our tests.", "With spin–orbit coupling a gap in r²SCAN+rVV10 is usually too narrow, so it needn't be nearer the real one than the gap without."], "caution": "Some of these results are doubtful; see the notes after them.", "structure": {"cell": {"a": 4.571, "c": 12.894}, "sites": [["Mg", "1a", 0, 0, 0], ["Mg", "2f", 0.5, 0.5, 0.2484], ["Cd", "1d", 0, 0, 0.5], ["Te", "2g", 0, 0.5, 0.1243], ["Te", "2g", 0, 0.5, 0.6285]], "relaxed_in": "r²SCAN+rVV10", "starting_structure": "a calculated one, made by putting other elements into a structure from the Materials Project or the Crystallography Open Database and relaxing it with the learned potential PET-OMat"}, "values": {"host_band_gap_eV": 2.77, "p_type_limit_above_valence_band_eV": 0.21, "n_type_limit_below_conduction_band_eV": 0.21, "growth_for_these_limits": "the best for each doping"}, "ground_state": {"method": "r²SCAN+rVV10", "program": "our DFT code", "energy_above_hull_meV_per_atom": 2, "magnetic_order": "none"}, "notes_on_the_results": {"notes": ["Aligned by the mean electrostatic potential, HSE06's valence-band top lies 0.27 eV below r²SCAN+rVV10's, and its conduction-band bottom 0.06 eV above r²SCAN+rVV10's, whose gap is 2.44 eV with the supercell's settings. These values leave out spin–orbit coupling, which narrows the ground state's gap by 0.25 eV. The chemical potentials are bounded by the crystal's competing phases, calculated in our DFT code with r²SCAN+rVV10 at 0 K. Any lower form of its own formula is ignored. These energies put the crystal 2 meV per atom above its competing phases of other formulas, which is within the functional's error, so it is taken as level with them, which narrows the chemical potentials' range or fixes them.", "p-type limit: 0.21 eV, counted from the valence-band top into the gap. With the Fermi level there, interstitial Mg (2+) costs nothing. This is with chemical potentials, counted from the elements at 0 K, of −1.97 eV for Mg, −0.95 eV for Cd and −0.09 eV for Te, in equilibrium with solid CdTe from the Materials Project, solid MgTe from the Materials Project and solid MgTe₂ from the Materials Project.", "In that growth, with the Fermi level at the valence-band top, the formation energies, in the order in which the donors would pin it, are −0.41 eV for interstitial Mg (2+), −0.10 eV for interstitial Cd (2+), 0.39 eV for Te on Cd (2+), 0.40 eV for Te on Mg (2+), 0.74 eV for the Te vacancy (2+), 2.28 eV for Mg on Te (4+), 2.64 eV for Cd on Te (4+), 0.73 eV for Te on Mg (+, spin 1/2), 0.73 eV for Te on Cd (+, spin 1/2), 2.22 eV for Cd on Te (3+, spin 1/2), 2.63 eV for Mg on Te (3+, spin 1/2), 1.85 eV for Cd on Te (2+), 2.67 eV for Mg on Te (2+), 1.54 eV for interstitial Cd (+, spin 1/2), 2.14 eV for interstitial Mg (+, spin 1/2), 2.26 eV for the Te vacancy (+, spin 1/2), 3.13 eV for Cd on Te (+, spin 1/2) and 4.01 eV for Mg on Te (+, spin 1/2). Where a defect costs more at a greater charge, by these energies it never takes that charge with the Fermi level in the gap. Interstitial Mg (2+) has 4 Te at 2.78 Å.", "n-type limit: 0.21 eV, counted from the conduction-band bottom into the gap. With the Fermi level there, the Mg vacancy (2−) and the Cd vacancy (2−) cost nothing. This is with chemical potentials, counted from the elements at 0 K, of −1.03 eV for Mg, 0.00 eV for Cd and −1.03 eV for Te, in equilibrium with elemental Cd, solid CdTe from the Materials Project and solid MgTe from the Materials Project.", "In that growth, with the Fermi level at the conduction-band bottom, the formation energies, in the order in which the acceptors would pin it, are −0.42 eV for the Mg vacancy (2−), −0.42 eV for the Cd vacancy (2−), 1.71 eV for the Te vacancy (2−), 2.65 eV for the Te vacancy (3−, spin 1/2), 3.01 eV for Cd on Te (3−, spin 1/2), 2.11 eV for Cd on Te (2−), 4.38 eV for Cd on Te (4−), 1.17 eV for the Cd vacancy (−, spin 1/2), 2.49 eV for interstitial Te (2−), 3.85 eV for Mg on Te (3−, spin 1/2), 5.33 eV for Mg on Te (4−), 1.50 eV for the Mg vacancy (−, spin 1/2), 3.18 eV for Mg on Te (2−), 1.73 eV for the Te vacancy (−, spin 1/2), 2.14 eV for Cd on Te (−, spin 1/2), 2.97 eV for interstitial Te (−, spin 1/2) and 3.02 eV for Mg on Te (−, spin 1/2). Where a defect costs more at a greater charge, by these energies it never takes that charge with the Fermi level in the gap. Around the Mg vacancy (2−), its 4 nearest Te (at first 2.79 Å away) move about 0.2 Å inwards.", "HSE06 often falls short in a gap this wide. DD-RSH-CAM, a hybrid whose exact exchange follows the crystal's screening in r²SCAN, puts the band edges 3.4 eV apart, by our DFT code and without spin–orbit coupling. With its edges in place of HSE06's, the same defects would give a p-type limit of 0.50 eV and an n-type limit of 0.55 eV. In our tests on four oxides and nitrides, published n-type limits lay within about 0.2 eV of DD-RSH-CAM's, and three p-type ones between the two hybrids'.", "Te on Mg (4+), Te on Mg (3+), Te on Cd (4+) and Te on Cd (3+) are left out, since each doesn't hold that charge here, and takes electrons from the valence band or from distant atoms. Whether a defect holds a charge was tested only in PBEsol or r²SCAN, so a state that is left out might be held with the Fermi level between r²SCAN's band edge and HSE06's. The p-type limit lies beyond r²SCAN's own band edge, so such a state could pin the Fermi level sooner. A hole or an electron in a wide orbital that is made of a band's own states is taken to move with that band's edge from r²SCAN to HSE06. The formation energies above include that change, which is 0.06 eV for interstitial Mg (+, spin 1/2) and 0.27 eV for the Mg vacancy (−, spin 1/2)."]}, "run_times": {"this_property": ["Our DFT code, r²SCAN single point, 2 runs (8 atoms): 7 s (32 k-points) and 13 s (128 k-points) on 4 vCPUs (Intel Xeon).", "Our DFT code, r²SCAN single point with band energies, 3 runs (8 atoms): from 9 s (32 k-points, bands at 3 k-points) to 15 s (147 k-points, bands at 4 k-points) on 4 vCPUs, summing to 38 s.", "Our DFT code, HSE06 single point with band energies (8 atoms, 36 k-points, bands at 2 k-points): 54 s on 16 vCPUs (AMD EPYC).", "Our DFT code, r²SCAN DFPT Γ-point phonons, permittivity and Born charges with their ground state (8 atoms, 72 k-points, further k-points of its own for the field's response): 49 s on 16 vCPUs (AMD EPYC).", "pydefect, finite-size charge corrections, 109 runs: 2 to 3 s each on 4 vCPUs, summing to 3.8 min.", "Our DFT code, r²SCAN DFPT permittivity and Born charges with their ground state (8 atoms, 72 k-points, further k-points of its own for the field's response): 69 s on 4 vCPUs (AMD EPYC 9R45).", "Our DFT code, RPA@r²SCAN dielectric matrix at one q-point with its ground state (8 atoms, 4 k-points, 1,124 empty bands, 150 eV screening cutoff): 30 s on 16 vCPUs (AMD EPYC).", "Our DFT code, DD-RSH-CAM single point (8 atoms, 36 k-points): 33 s on 16 vCPUs (AMD EPYC).", "Our DFT code, DD-RSH-CAM's screened stand-in single point with band energies (8 atoms, 36 k-points, bands at 2 k-points): 48 s on 16 vCPUs (AMD EPYC).", "Its runs, timed or not, include those on the perfect crystal, and any on an element, but not those behind its hull of competing phases."]}}